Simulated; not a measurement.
{"formula": "CeVAsO", "space_group": "P4/nmm", "property": "electric field gradients and quadrupole couplings", "method": {"name": "r²SCAN", "program": "dft", "known_error": "In our tests on 74 crystals, none a known magnet or with a U, 83 quadrupole couplings lay typically 10% from the measured ones, but small ones can be far off, and in four salts with nearly degenerate d orbitals Fe's Mössbauer splittings were mostly 1.6 to 3 times too large."}, "notes": ["The gradients are for atoms at rest. Vzz is the tensor's principal value of largest size. A coupling is the size of eQVzz/h, for the isotope's tabulated quadrupole moment Q (Stone, IAEA, INDC(NDS)-0833, 2021).", "Spin–orbit coupling is left out, which can move the gradients at and beside Ce. In our tests it moved some heavy elements' by next to nothing, and Bi's in Bi₂Se₃ by over half.", "The remaining notes are on the crystal's structure and ground state.", "r²SCAN leaves the 4f electron of trivalent Ce at the Fermi level, which can make an insulator a metal. A partly filled 4f shell has several states in r²SCAN, and a calculation can end in one that is up to 0.1 eV per atom above the lowest.", "r²SCAN can give a metal moments that are too large, or that the real one lacks, and can choose the wrong order."], "caution": "Some of these results are doubtful; see the notes after them.", "values": {"sites": {"Ce": {"Vzz_1e21_V_per_m2": null}, "V": {"Vzz_1e21_V_per_m2": 1.52, "asymmetry": 0.62, "isotope": "51V", "quadrupole_coupling_size_MHz": 1.92, "highest_NQR_line_MHz": 0.394}, "As": {"Vzz_1e21_V_per_m2": -3.08, "asymmetry": 0.36, "Vzz_axis": "along c", "isotope": "75As", "quadrupole_coupling_size_MHz": 23.2, "highest_NQR_line_MHz": 11.8}, "O": {"Vzz_1e21_V_per_m2": 1.03, "asymmetry": 0.19, "isotope": "17O", "quadrupole_coupling_size_MHz": 0.637, "highest_NQR_line_MHz": 0.19}}}, "structure": {"origin_choice": 2, "cell": {"a": 3.879, "c": 9.093}, "sites": [["Ce", "2c", 0.25, 0.25, 0.3598], ["V", "2a", 0.75, 0.25, 0], ["As", "2c", 0.25, 0.25, 0.8221], ["O", "2b", 0.75, 0.25, 0.5]], "relaxed_in": "r²SCAN", "starting_structure": "a calculated one from the Open Quantum Materials Database"}, "ground_state": {"method": "r²SCAN", "program": "dft", "energy_above_hull_meV_per_atom": 0, "magnetic_order": "ferrimagnetic"}, "notes_on_the_results": {"notes": ["In 10²¹ V/m², Vzz comes out as −3.26 (asymmetry 0.66) at Ce. That isn't given as a value, since the f shell may be partly filled, and this calculation can't be relied on for which of its orbitals are filled.", "By Löwdin's projections, As's p orbital along the axis of Vzz holds 1.33 electrons, and the two across it 1.31 each on average. These counts move charge from anions to cations, so they compare only between sites with like neighbours, and to about 0.03 electron. In our tests an imbalance of under 0.2 electron followed the gradient poorly.", "At V and O, a coarser mesh of k-points may change the gradient by up to a quarter, or by 0.04 × 10²¹ V/m² where it is small.", "The gradients are those of the magnetic state, whose order, uneven filling of the orbitals or slight distortion can give a site a gradient or an asymmetry that the structure's symmetry forbids. Where it makes a site's atoms differ, the largest is given. Vzz runs from −3.08 to −2.77 at As, from −3.26 to −1.81 at Ce, from −1.40 to +1.52 at V and from +0.79 to +1.03 at O. An NQR line leaves out the hyperfine field of that order, which would split it.", "The remaining notes are on the crystal's structure and ground state.", "In its magnetic order, a distortion strains the crystal by up to 0.3%, which is averaged out in the structure that is given."]}, "run_times": {"this_property": ["r²SCAN single point with electric field gradients, 2 runs (32 atoms, spin-polarised): 6.2 min (108 k-points) and 6.2 min (200 k-points) on 16 vCPUs.", "r²SCAN single point (32 atoms, 256 k-points, spin-polarised): 17 min on 16 vCPUs (Intel Xeon).", "Together these used 7.9 vCPU-hours."]}}